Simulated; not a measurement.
{"formula": "Y6Ge2C", "space_group": "P2_1/c", "property": "magnetic ground state among collinear orders", "method": {"name": "r²SCAN", "program": "dft", "known_error": "On metals with no moment on V to Ni or in an f shell in our tests, it told rightly whether a magnet has a net moment or is an antiferromagnet in 4 of 7, gave moments to 7 of 18 that have no magnetic order, and made weak magnets' moments several times too large. Its competing phases and elements may have used any of our builds. Put on one zero, their energies agreed within 0.13 meV per atom in nine of ten, but about one magnetic run in fifty ended in another state."}, "notes": ["The moments are spins alone, and a site's is that within a sphere whose radius is about 0.4 of its atom's shortest bond.", "A label such as Y1 counts that element's sites, in the structure's order.", "r²SCAN can give a metal moments that are too large, or that the real one lacks, and can choose the wrong order."], "caution": "Some of these results are doubtful; see the notes after them.", "values": {"magnetic_order": "ferromagnetic", "kind_of_order_is_decided_in_this_method": false, "net_moment_μB_per_formula_unit": 3.54, "magnetisation_T": 0.18, "site_moments_μB": {"Y1": 0.13, "Y2": 0.16, "Y3": 0.13, "C": -0.05}, "spin_polarisation_at_fermi_level_percent": -17, "list_of_orders": [{"order": "parallel spins", "energy_meV_per_magnetic_atom": 0}, {"order": "spins opposed in all of the Y2–Y2 pairs at 5.42 Å", "energy_meV_per_magnetic_atom": 13.7}, {"order": "no moments", "energy_meV_per_magnetic_atom": 55}]}, "structure": {"cell": {"a": 6.355, "b": 7.513, "c": 11.311, "beta": 122.34}, "sites": [["Y", "4e", 0.1213, 0.0328, 0.2448], ["Y", "4e", 0.2038, 0.6968, 0.0542], ["Y", "4e", 0.3749, 0.1684, 0.0549], ["Ge", "4e", 0.313, 0.1105, 0.7512], ["C", "2a", 0, 0, 0]], "relaxed_in": "r²SCAN", "starting_structure": "a calculated one from the Alexandria database"}, "ground_state": {"method": "r²SCAN", "program": "dft", "energy_above_hull_meV_per_atom": 12}, "notes_on_the_results": {"notes": ["A rougher run with slight opposed spins ended close enough in energy to parallel spins that those may not be the lowest, so the kind of order isn't decided.", "By their coarse meshes of k-points, the list's energies can be several meV off.", "The polarisation is averaged over about 0.1 eV, and is negative since it favours the minority spin.", "This is the lowest state found from 14 collinear starts. The list's distances and energies, per Y, are from rougher runs with fewer k-points, on the structure relaxed from parallel spins. With the two compared states relaxed and with the full k-points, the best other state lies 11.7 meV per Y higher. Most of the moment lies outside the spheres of the atoms that count as magnetic, so these energies aren't couplings between those atoms' spins. One rougher run, whose opposed spins are slight within the atomic spheres, ended 5.1 meV per Y above parallel spins, and isn't counted among the other states. So parallel spins may lead by less or not at all."]}}